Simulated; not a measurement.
{"reaction": "[TiF₃(OH)₂]⁻ + e⁻ ⇌ [TiF₃(OH)₂]²⁻", "what": "Reduction of Ti(IV) with 3 × fluoride, at a net charge of −1, to Ti(III), with no proton", "ligand": {"name": "fluoride", "as_a_neutral_molecule": "HF", "SMILES_without_its_movable_protons,_and_with_its_donors_numbered": "[F-:1]"}, "about": "An equilibrium in water at 25 °C and infinite dilution, of the sort that decides what wet etches, cleans and polishes dissolve and keep in solution. A complex here has one central atom, and is given in its lowest form found, with whatever number of bound waters that has. Ions and ligands are crossed to fill series, so many of these species would really precipitate, polymerise or react further, or form too slowly to be seen, and none of that is considered.", "series": ["Reduction of M(IV) with 3 × fluoride, at a net charge of −1, to M(III), with no proton", "Reduction of Ti(IV) with 3 × L, at a net charge of −1, to Ti(III), with no proton", "Reduction of Ti(IV) with n × fluoride, at a net charge of −1, to Ti(III), with no proton", "Reduction of Ti(IV) with 3 × fluoride, at a net charge of q, to Ti(III), with no proton"], "method": {"solvent": "There are two models of the water, both inside a continuum. The fuller one gives each solute 12 explicit outer waters, beyond any that are bound to its centre. The other has no outer waters. The continuum has no hydrogen bonds, and hydrates small or highly charged ions too weakly, so without outer waters a reaction that neutralises charge is often too favourable by many powers of ten.", "structures": "The learned potential OrbMol-v2, with a cheap continuum and corrections from DFT, searched the number of bound waters, the donors, the protons' places, the shape and the conformation. The lowest forms were then relaxed in B3LYP-D4 by PySCF, in C-PCM water with SMD's radii, with def2-SVP on H to F, def2-TZVP on heavier atoms (less the main groups' f functions), and diffuse functions on N, chalcogens and halogens. They were ranked by their free energy in ωB97M-V, the main method, less 8 kJ/mol for each bound water, which is our estimate of its gain from outer waters. The lowest was given outer waters, as were any close second and any likely form with one or two more bound waters, which may last only among outer ones. The lowest of those was then taken, by that method and the potential's vibrations, or by DFT's own where those were in doubt. It's used in every method. The model with no outer waters uses the form from which that cluster was begun, which needn't be its own lowest. Except under its clusters, a species is described below as it is with no outer waters.", "outer_waters": "The learned potential searched about 250 arrangements of the outer waters on that form, and B3LYP-D4 relaxed the whole of the likeliest cluster in which the solute keeps its protons and ligands. Its vibrations are from one-sided differences of DFT's forces, less the potential's estimate of their anharmonic error. A solute X has the chemical potential of X(H₂O)₁₂, less that of (H₂O)₁₂ at a twelfth of the liquid's concentration. One minimum so stands for the liquid's many arrangements. Bound waters may come off as it relaxes, which leaves more than 12 outer ones, and those further ones are subtracted at water's own chemical potential. The solute's conformation isn't searched again among the waters, so it may keep an inner hydrogen bond that they would really open. A free ligand, or an ion with only water's ligands, usually has the mean of two or three independent searches. Any CCSD(T) value with outer waters is ωB97M-V's, plus what CCSD(T) changes in the reaction without them, in which each proton is for this counted as H₃O⁺ less H₂O. There is none if a species has another form among the waters.", "free_energies": "All methods share the terms for nuclear motion: a rigid rotor with B3LYP-D4's unscaled harmonic vibrations, from differences of its forces, with Grimme's free-rotor entropy for modes under about 100 cm⁻¹. Small imaginary wavenumbers, which waters' nearly free turns often give, count as real. The terms include the spin's multiplicity and the symmetry number, which for a complex and its clusters is that of its donors on the nearest ideal polyhedron, halved if it's chiral and its ligand isn't. A linear complex has the whole molecule's, if that is larger. Other forms, conformers and orbital degeneracy aren't counted. Solutes are at 1 mol/L, and water is the pure liquid.", "stand_ins": "So it searched again, with a closed-shell element standing in for the centre, for the forms and outer waters of [TiF₃(OH)₂]⁻, and for the forms and outer waters of [TiF₃(OH)₂]²⁻. DFT relaxed both results with the real element, and the second was taken if it was clearly lower or a new form.", "energies": "Final energies are single points by PySCF, in the def2-TZVPD basis with density fitting, in SMD's continuum of water at 25 °C, with SMD18's radii for Br and I and at least 2 Å for each metal. Elements past Kr have def2's scalar-relativistic core potentials, and there is no other relativity, no spin–orbit coupling and no counterpoise correction. The second continuum is C-PCM, with 1.2 times the van der Waals radii (1.32 Å for H, and at least 2.4 Å for metals) and no surface tensions. The values in a vacuum are on the same structures. There most ions with two or more negative charges don't bind their last electrons, which only the basis holds in. Open shells are unrestricted. Several fillings of the centre's open shell were tried where its levels lie close.", "water": "With outer waters, a water molecule's chemical potential is the step from (H₂O)₁₂ to (H₂O)₁₃, by the means of about 16 searches of each. Without them, it's that of one molecule in the continuum, at 55.34 mol/L.", "protons": "With outer waters, the proton's chemical potential is calculated, as the step from (H₂O)₁₂ to H⁺(H₂O)₁₂. Without them it isn't calculated: its hydration free energy is −1112.5 kJ/mol, which Tissandier and colleagues derived from measurements (as given by Kelly, Cramer and Truhlar, J. Phys. Chem. B 111, 408).", "electrons": "The electron is at the standard hydrogen electrode, with H₂ gas at 1 bar calculated in the same method.", "properties": "Charges, spins and Wiberg's bond orders are of ωB97M-V's orbitals in SMD, in intrinsic atomic orbitals that are built on the free atoms' Hartree–Fock orbitals. The frontier levels are that calculation's too, where the lowest empty one is often a diffuse state, and the dipole is about the centre of mass.", "tests": "Of 464 species that were searched again with twice the starts, 13 came out over 14 kJ/mol lower with outer waters, which is 2.5 powers of ten in a constant, and 13 as much higher. The largest fall was 25 kJ/mol. Of 925 searches of outer waters on ions that had several, 1 ended over 25 kJ/mol above their middle one, or the lower of two. Such a stray is left out, but wouldn't be noticed in a complex with a ligand, which nearly always has only one. In 189 reactions with no outer waters, ωB97M-V/def2-QZVPPD was 2.9 kJ/mol from the main method on average (4.2% of their free energies' mean size). In 189 reactions with no outer waters, ωB97M-V by Psi4 was 0.9 kJ/mol from the main method on average (1.3% of their free energies' mean size).", "runs": "The runs below include those on rival forms, whose warnings needn't apply to the forms that are used."}, "results": [{"model": "with 12 outer waters", "equation": "[TiF₃(OH)₂]⁻ + e⁻ ⇌ [TiF₃(OH)₂]²⁻", "known_error": "Against 76 potentials that were measured, or follow from measured constants, ωB97M-V's values with 12 outer waters were 0.20 V off on average (34% of their mean size), with a mean error of +0.12. The other methods' average misses were: PBE0-D3(BJ) 0.19, r²SCAN-D4 0.31, CCSD(T) 0.08 (on 12). Between like-charged cases that differ only in the ion or the ligand, the 104 changes were off by 35% of their measured mean size, and 96% of the 83 of 0.2 V or more had the right sign. Within one oxidation state, the 46 changes were off by 14% of their measured mean size, and 100% of the 35 of 0.2 V or more had the right sign. The check of ωB97M-V, whose marks were 0.3 V, 50% and 85%, was passed. For the 4 with this case's charges, the mean error was +0.44. Too few have this ion or this ligand to give an error for those.", "scatter": "Independent searches of one solute's outer waters scatter by about 6 kJ/mol, which here is a standard deviation of about 0.08 in the value.", "standard potential against the hydrogen electrode, in V": {"ωB97M-V": -0.75, "PBE0-D3(BJ)": -0.87, "r²SCAN-D4": -1.35}, "agreement": "The 3 methods agree in sign, and span 0.60, or 80% of ωB97M-V's value. They share the structures and the model of the water, whose errors aren't in that spread."}, {"model": "with no outer waters", "equation": "[TiF₃(OH)₂]⁻ + e⁻ ⇌ [TiF₃(OH)₂]²⁻", "known_error": "Against 76 potentials that were measured, or follow from measured constants, ωB97M-V's values with no outer waters were 0.47 V off on average (83% of their mean size), with a mean error of +0.43. The other methods' average misses were: PBE0-D3(BJ) 0.36, r²SCAN-D4 0.27, LC-ωPBE-D3(BJ) 0.44, CCSD(T) 0.29 (on 12). Between like-charged cases that differ only in the ion or the ligand, the 104 changes were off by 29% of their measured mean size, and 99% of the 83 of 0.2 V or more had the right sign. Within one oxidation state, the 46 changes were off by 18% of their measured mean size, and 100% of the 35 of 0.2 V or more had the right sign. The check of ωB97M-V, whose marks were 0.3 V, 50% and 85%, was missed. For the 4 with this case's charges, the mean error was +0.18. Too few have this ion or this ligand to give an error for those.", "standard potential against the hydrogen electrode, in V": {"ωB97M-V": -1.22, "PBE0-D3(BJ)": -1.55, "r²SCAN-D4": -2.01, "LC-ωPBE-D3(BJ)": -1.3}, "agreement": "The 4 methods agree in sign, and span 0.79, or 65% of ωB97M-V's value. They share the structures and the model of the water, whose errors aren't in that spread.", "in_another_continuum": {"ωB97M-V in C-PCM": -1.36}}], "free_energy's_parts_kJ_per_mol, with H₂ as the reductant": {"ωB97M-V energy in a vacuum": 1893.9, "ωB97M-V SMD solvation": -639.9, "the protons' cited hydration": -1112.5, "B3LYP-D4 nuclear motion, with spin and symmetry": -24.1, "total with no outer waters": 117.4, "ωB97M-V change to the model with outer waters": -44.9, "total with 12 outer waters": 72.6}, "species": [{"species": "[TiF₃(OH)₂]⁻", "spin": "singlet", "coordination_number": 5, "shape": "trigonal bipyramidal", "opposite_each_other": ["F and F"], "bonds_to_the_centre": [{"donor": "F", "B3LYP-D4_lengths_Å": [1.842, 1.864, 1.873], "ωB97M-V_bond_orders": [0.69, 0.67, 0.64]}, {"donor": "OH", "B3LYP-D4_lengths_Å": [1.853, 1.854], "ωB97M-V_bond_orders": [0.88, 0.88]}], "ωB97M-V_charges_e": {"Ti": 1.62, "F, on average": -0.58, "OH, on average": -0.44}, "most_positive_proton": {"on": "O", "ωB97M-V_charge_e": 0.403, "B3LYP-D4_bond_length_Å": 0.97}, "ωB97M-V_levels_eV": {"highest filled": -11.092, "lowest empty": 0.707}, "ωB97M-V_dipole_D": 4.01, "ωB97M-V_SMD_solvation_energy_kJ_per_mol": -252.1, "B3LYP-D4_zero_point_energy_kJ_per_mol": 82.1, "symmetry_number": 2, "searched": {"relaxations by the learned potential": 704, "constitutions ranked by DFT": 30, "forms that DFT began to relax": 20}, "other_forms": [{"form": "[TiF₃(OH)₂(H₂O)]⁻", "spin": "singlet", "shape": "octahedral", "donors": {"F": 3, "OH": 2, "H₂O": 1}, "free_energy_above_it_with_no_outer_waters_kJ_per_mol": {"ωB97M-V": 7.7, "PBE0-D3(BJ)": 13.4, "r²SCAN-D4": 6.8, "LC-ωPBE-D3(BJ)": 13.4}}, {"form": "[TiOF₃(H₂O)]⁻", "spin": "singlet", "shape": "square pyramidal", "donors": {"F": 3, "O": 1, "H₂O": 1}, "free_energy_above_it_with_no_outer_waters_kJ_per_mol": {"ωB97M-V": 1.1, "PBE0-D3(BJ)": 3.5, "r²SCAN-D4": 6.7, "LC-ωPBE-D3(BJ)": -2.2}}], "B3LYP-D4_harmonic_wavenumbers_cm⁻¹": "92 126 214 229 243 247 254 289 301 470 533 588 605 642 657 667 3785 3789", "B3LYP-D4_atoms_Å": "Ti 0.000 0.000 0.000; F 0.285 -1.732 0.630; F 1.503 0.571 0.899; F -0.255 1.748 -0.622; O -1.663 0.021 0.816; O 0.100 -0.622 -1.744; H -2.209 0.812 0.678; H -0.063 0.028 -2.446", "forms_compared_with_outer_waters": {"about": "Each is from its own search, and as DFT left it. Their free energies are by ωB97M-V and the learned potential's vibrations, and are unsure by about 10 kJ/mol. ", "forms": [{"form": "[TiF₃(OH)₂]⁻", "spin": "singlet", "shape": "trigonal bipyramidal", "donors": {"F": 3, "OH": 2}, "free_energy_kJ_per_mol": 0}, {"form": "[TiF₃(OH)₂(H₂O)]⁻", "spin": "singlet", "shape": "octahedral", "donors": {"F": 3, "OH": 2, "H₂O": 1}, "free_energy_kJ_per_mol": 0}]}, "its_clusters_with_outer_waters": [{"hydrogen_bonds_given_to_the_outer_waters": 2, "hydrogen_bonds_taken_from_them": 6, "ωB97M-V_charge_on_them_e": -0.13, "B3LYP-D4_bonds_to_the_centre_Å": {"F": [1.845, 1.884, 1.895], "OH": [1.833, 1.837]}, "ωB97M-V_chemical_potential_less_that_with_no_outer_waters_kJ_per_mol": 6.3}], "the_first_cluster's_B3LYP-D4_atoms_Å": "Ti 0.000 0.000 0.000; F 0.146 -1.746 0.691; F 1.314 0.500 1.194; F -0.020 1.796 -0.605; O -1.787 0.079 0.402; O 0.365 -0.604 -1.696; H -2.333 0.852 0.072; H 0.072 -0.058 -2.486; O 0.447 -0.750 -5.889; H 0.505 -1.656 -5.496; H -0.194 -0.828 -6.612; O 0.694 -3.158 -4.597; H 0.029 -3.208 -3.861; H 0.676 -4.020 -5.040; O -3.247 -1.771 -1.243; H -2.767 -1.123 -0.685; H -2.537 -2.165 -1.796; O 0.788 3.030 -2.879; H 0.513 2.685 -2.002; H 0.293 3.856 -2.992; O -0.964 -2.893 -2.467; H -0.864 -3.517 -1.709; H -0.467 -2.092 -2.171; O -3.312 1.997 -0.647; H -2.933 2.884 -0.553; H -3.225 1.779 -1.611; O -0.453 0.764 -3.811; H 0.039 1.612 -3.718; H -0.120 0.293 -4.616; O -3.084 1.230 -3.249; H -3.396 1.893 -3.883; H -2.142 1.056 -3.502; O 2.571 -1.928 -2.822; H 2.081 -2.441 -3.495; H 1.860 -1.444 -2.350; O -3.395 -3.671 0.687; H -3.475 -3.026 -0.065; H -4.186 -4.229 0.650; O -2.900 -1.483 2.453; H -3.129 -2.298 1.961; H -2.511 -0.900 1.765; O -0.745 -4.235 -0.033; H -0.370 -3.395 0.306; H -1.685 -4.198 0.251"}, {"species": "[TiF₃(OH)₂]²⁻", "spin": "doublet", "spins_tried": ["doublet"], "ωB97M-V_⟨S²⟩": 0.752, "coordination_number": 5, "shape": "trigonal bipyramidal", "opposite_each_other": ["F and F"], "bonds_to_the_centre": [{"donor": "F", "B3LYP-D4_lengths_Å": [1.898, 2.005, 2.013], "ωB97M-V_bond_orders": [0.59, 0.44, 0.42]}, {"donor": "OH", "B3LYP-D4_lengths_Å": [1.967, 1.968], "ωB97M-V_bond_orders": [0.64, 0.64]}], "ωB97M-V_charges_e": {"Ti": 1.4, "F, on average": -0.71, "OH, on average": -0.63}, "ωB97M-V_spin_on_the_centre": 0.95, "most_positive_proton": {"on": "O", "ωB97M-V_charge_e": 0.364, "B3LYP-D4_bond_length_Å": 0.969}, "ωB97M-V_levels_eV": {"highest filled": -6.36, "lowest empty": 0.912}, "ωB97M-V_dipole_D": 3.52, "ωB97M-V_SMD_solvation_energy_kJ_per_mol": -892.0, "B3LYP-D4_zero_point_energy_kJ_per_mol": 78.1, "symmetry_number": 2, "searched": {"relaxations by the learned potential": 352, "constitutions ranked by DFT": 14, "forms that DFT began to relax": 19}, "B3LYP-D4_harmonic_wavenumbers_cm⁻¹": "83 104 164 186 200 205 228 363 373 390 424 480 513 540 608 618 3786 3789", "B3LYP-D4_atoms_Å": "Ti 0.000 0.000 0.000; F 0.194 -1.293 1.530; F -1.596 0.710 0.744; F -0.134 1.257 -1.557; O 1.789 0.712 0.404; O 0.057 -1.514 -1.256; H 2.201 0.268 1.160; H 0.158 -2.366 -0.806", "its_clusters_with_outer_waters": [{"hydrogen_bonds_given_to_the_outer_waters": 1, "hydrogen_bonds_taken_from_them": 8, "ωB97M-V_charge_on_them_e": -0.56, "B3LYP-D4_bonds_to_the_centre_Å": {"F": [1.906, 2.023, 2.028], "OH": [1.917, 1.982]}, "ωB97M-V_chemical_potential_less_that_with_no_outer_waters_kJ_per_mol": -45.7}], "the_first_cluster's_B3LYP-D4_atoms_Å": "Ti 0.000 0.000 0.000; F 0.069 -1.118 1.691; F -1.197 1.233 0.824; F -0.007 1.132 -1.676; O 1.929 0.397 0.229; O -0.398 -1.558 -1.042; H 2.322 0.025 1.034; H -0.297 -2.440 -0.628; O 1.848 4.618 -1.779; H 1.099 4.215 -2.275; H 2.334 3.850 -1.400; O -0.146 -2.141 -3.623; H 0.383 -2.952 -3.649; H -0.259 -1.940 -2.645; O 3.211 -0.916 -1.772; H 2.678 -0.638 -2.549; H 2.782 -0.422 -1.023; O -0.269 3.362 -3.122; H 0.114 3.050 -3.972; H -0.252 2.558 -2.552; O 2.795 -3.339 -0.665; H 3.539 -3.921 -0.880; H 2.952 -2.492 -1.166; O 2.386 -2.470 2.020; H 1.534 -1.989 1.924; H 2.585 -2.786 1.114; O -2.137 -2.361 2.393; H -1.267 -1.944 2.164; H -2.056 -2.617 3.324; O 0.229 -4.186 -0.159; H -0.087 -4.776 -0.859; H 1.162 -3.979 -0.402; O 3.292 2.489 -0.696; H 3.859 2.106 -1.381; H 2.771 1.713 -0.338; O -3.428 0.114 1.985; H -2.667 0.576 1.576; H -3.072 -0.781 2.178; O 1.412 0.123 -3.694; H 0.900 -0.708 -3.850; H 0.924 0.538 -2.940; O 0.904 2.193 -5.412; H 1.749 2.607 -5.643; H 1.147 1.396 -4.876"}], "run_times": ["a search by a learned potential (OrbMol-v2, with a cheap continuum), with single points by B3LYP-D4 in C-PCM water in PySCF, 2 runs (3 to 14 atoms): 18 to 104 s each on 8 vCPUs (AMD EPYC, Intel Xeon).", "relaxation of the likeliest forms by B3LYP-D4 in C-PCM water, in PySCF, 5 runs (11 atoms): 111 to 904 s each on 8 vCPUs (AMD EPYC).", "a search by a learned potential (OrbMol-v2, with a cheap continuum), with single points and forces by B3LYP-D4 in C-PCM water in PySCF, 2 runs (11 to 14 atoms): 228 to 250 s each on 8 vCPUs (AMD EPYC).", "a search by a learned potential (OrbMol-v2, with a cheap continuum and a closed-shell stand-in for the centre), with single points by B3LYP-D4 in C-PCM water in PySCF (11 atoms): 98 s on 8 vCPUs (AMD EPYC).", "a search by a learned potential (OrbMol-v2, with a cheap continuum and a closed-shell stand-in for the centre), with single points and forces by B3LYP-D4 in C-PCM water in PySCF, 2 runs (11 to 14 atoms): 193 to 261 s each on 8 vCPUs (AMD EPYC, Intel Xeon).", "relaxation of the likeliest forms by B3LYP-D4 in C-PCM water, in PySCF (3 atoms): 17 s on 4 vCPUs (AMD EPYC).", "vibrations by B3LYP-D4 in C-PCM water, in PySCF, 6 runs (2 to 11 atoms): 5 to 310 s each on 4 vCPUs (AMD EPYC).", "def2-TZVPD single points in PySCF, in four functionals in SMD water, and in ωB97M-V also in C-PCM and a vacuum, 15 runs (2 to 11 atoms): 5 to 338 s each on 4 vCPUs (AMD EPYC, Intel Xeon).", "a search for forms with more bound waters by a learned potential (OrbMol-v2, with a cheap continuum), with single points by B3LYP-D4 in C-PCM water in PySCF, 2 runs (11 to 14 atoms): 32 to 73 s each on 8 vCPUs (AMD EPYC).", "a search of outer waters by a learned potential (OrbMol-v2, with a cheap continuum), 3 runs (44 to 47 atoms): 521 to 787 s each on 32 vCPUs (AMD EPYC, Intel Xeon).", "relaxation with outer waters by B3LYP-D4 in C-PCM water, in PySCF, 6 runs (44 to 47 atoms): 512 to 1,748 s each on 16 vCPUs (AMD EPYC, Intel Xeon).", "a search of outer waters by a learned potential (OrbMol-v2, with a cheap continuum), with a closed-shell stand-in for the centre, 3 runs (44 to 47 atoms): 820 to 1,124 s each on 32 vCPUs (AMD EPYC).", "def2-TZVPD single points in PySCF, in three functionals in SMD water, 3 runs (44 to 47 atoms): 596 to 1,274 s each on 16 vCPUs (AMD EPYC, Intel Xeon).", "vibrations with outer waters by B3LYP-D4 in C-PCM water, in PySCF, 3 runs (44 atoms): 1,056 to 1,816 s each on 32 vCPUs (AMD EPYC, Intel Xeon).", "relaxation by B3LYP-D4 in C-PCM water, in PySCF (2 atoms): 17 s on 4 vCPUs (AMD EPYC)."]}